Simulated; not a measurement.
{"formula": "Cs2UNpS4", "space_group": "P2/m", "property": "electric field gradients and quadrupole couplings", "method": {"name": "r²SCAN+rVV10", "program": "dft", "known_error": "In our tests on 74 crystals, none a known magnet or with a U, 83 quadrupole couplings lay typically 10% from the measured ones, but small ones can be far off, and in four salts with nearly degenerate d orbitals Fe's Mössbauer splittings were mostly 1.6 to 3 times too large."}, "notes": ["Spin–orbit coupling is left out, which can move the gradients at and beside U and Np. In our tests it moved some heavy elements' by next to nothing, and Bi's in Bi₂Se₃ by over half.", "The gradients are those of the magnetic state, whose order, uneven filling of the orbitals or slight distortion can give a site a gradient or an asymmetry that the structure's symmetry forbids.", "The remaining notes are on the crystal's structure and ground state.", "A partly filled 5f shell has several states in r²SCAN, and a calculation can end in one that is up to 0.1 eV per atom above the lowest, with another gap and another ranking of the magnetic orders.", "The ground state's moments on uranium and neptunium are the spins alone, without the orbital moments that spin–orbit coupling brings. The real moments on uranium and neptunium, and their order, may be quite different, or they may vanish.", "r²SCAN puts the filled 5f levels of uranium and neptunium too high and the empty ones too low, which can close a gap.", "r²SCAN+rVV10 can give a metal moments that are too large, or that the real one lacks, and can choose the wrong order."], "caution": "Some of these results are doubtful; see the notes after them.", "structure": {"cell": {"a": 7.212, "b": 4.157, "c": 8.381, "beta": 106.69}, "sites": [["Cs", "1a", 0, 0, 0], ["Cs", "1e", 0.5, 0.5, 0], ["U", "1f", 0, 0.5, 0.5], ["Np", "1g", 0.5, 0, 0.5], ["S", "2m", 0.2265, 0, 0.6852], ["S", "2n", 0.2702, 0.5, 0.314]], "relaxed_in": "r²SCAN+rVV10", "starting_structure": "a calculated one from the Alexandria database"}, "values": {"sites": null}, "ground_state": {"method": "r²SCAN+rVV10", "program": "dft", "energy_above_hull_meV_per_atom": 0, "magnetic_order": "antiferromagnetic", "kind_of_order_is_decided_in_this_method": false}, "notes_on_the_results": {"notes": ["The gradients are for atoms at rest. Vzz is the tensor's principal value of largest size, in 10²¹ V/m², and η its asymmetry. C_Q is the size of eQVzz/h, for ³³S, which has spin 3/2 and Q = −69.4 mb (Stone, IAEA, INDC(NDS)-0833, 2021). A site's number counts its element's sites in the structure's order. None is given as a value, since a gradient at S didn't settle.", "The gradient at S1 didn't settle, since its Vzz of about +0.42 changes by 0.32 on a coarser mesh of k-points.", "The gradient at S2 didn't settle, since its Vzz of about +0.75 changes by 1.03 on a coarser mesh of k-points.", "Vzz at other sites: Cs1 −16.0, Cs2 −15.6, U +14.0, Np +17.2. Vzz at U and Np is unsure, since the f shell may be partly filled, and this calculation can't be relied on for which of its orbitals are filled.", "At another element's site that isn't called unsure, a coarser mesh of k-points may change the gradient by up to a quarter, or by 0.04 × 10²¹ V/m² where it is small.", "The remaining notes are on the crystal's structure and ground state.", "The magnetic order is undecided, since the lowest states are too close to rank with confidence."]}, "run_times": {"this_property": ["r²SCAN+rVV10 single point with electric field gradients, with its SCF unconverged (16 atoms, 420 k-points, spin-polarised): 16 min on 16 vCPUs (Intel Xeon).", "r²SCAN+rVV10 single point with electric field gradients (16 atoms, 420 k-points, spin-polarised): 21 min on 32 vCPUs (Intel Xeon).", "r²SCAN+rVV10 single point with electric field gradients (16 atoms, 192 k-points, spin-polarised): 26 min on 16 vCPUs (Intel Xeon).", "Together these used 22 vCPU-hours."]}}